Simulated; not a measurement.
{"formula": "InAl5", "space_group": "C2/m", "property": "plasma frequency and Fermi velocity", "method": {"name": "r²SCAN", "program": "The DFT code and BoltzTraP2 26.3.1", "known_error": "In our tests on 28 metals, its plasma frequencies missed the measured ones by 13% in the median and were mostly too high, most of all in the magnets Fe and FeSn, at 1.7 and 2.6 times the measured."}, "notes": ["BoltzTraP2 interpolated the bands from 12178 irreducible k-points. The sums over the Fermi surface are at 300 K, without spin–orbit coupling. The plasma frequency is Drude's, unscreened. All electrons are taken to have one mean free path λ, which isn't calculated. Correlations that make electrons heavier are left out."], "values": {"plasma_frequency_eV": 10.44, "rms_fermi_velocity_1e5_m_per_s": 13.9, "resistivity_times_mean_free_path_1e-16_ohm_m2": 6.62, "lowest_plasma_frequency_eV": 10.3, "highest_plasma_frequency_eV": 10.63, "resistivity_times_mean_free_path_along_best_axis_1e-16_ohm_m2": 6.48, "resistivity_times_mean_free_path_along_worst_axis_1e-16_ohm_m2": 6.8}, "structure": {"cell": {"a": 9.448, "b": 2.909, "c": 8.383, "beta": 112.95}, "sites": [["In", "2a", 0, 0, 0], ["Al", "2c", 0, 0, 0.5], ["Al", "4i", 0.3293, 0, 0.6512], ["Al", "4i", 0.3365, 0, 0.1898]], "relaxed_in": "r²SCAN", "starting_structure": "a calculated one from the Alexandria database"}, "ground_state": {"method": "r²SCAN", "program": "dft", "energy_above_hull_meV_per_atom": 115, "magnetic_order": "none"}, "notes_on_the_results": {"notes": ["The plasma frequency is 10.63 eV at 18° from the normal to the ab plane, 10.38 along b and 10.30 at 18° from a, with a root mean square of 10.44. On their own k-mesh, these sums have 0.38 states per eV and atom at the Fermi level.", "The resistivity times λ is 6.48 × 10⁻¹⁶ Ω m² at 7° from the normal to the ab plane, 6.60 along b and 6.80 at 7° from a, with a harmonic mean of 6.62."]}, "run_times": {"this_property": ["r²SCAN single point with band energies (6 atoms, 432 k-points, bands at 198 k-points): 20 s on 4 vCPUs (Intel Xeon).", "r²SCAN single point with band energies, 13 runs (6 atoms, 432 k-points): from 3 s (bands at 320 k-points) to 19 s (bands at 2,436 k-points) on 16 vCPUs, summing to 2.8 min.", "BoltzTraP2, band interpolation and Boltzmann transport, 3 runs (6 atoms, 7 bands): from 9 s (198 irreducible k-points) to 19 s (1,528 irreducible k-points) on 4 vCPUs (AMD EPYC), summing to 38 s.", "BoltzTraP2, band interpolation and Boltzmann transport, 2 runs (6 atoms, 7 bands): 39 s (3,981 irreducible k-points) and 7.4 min (12,178 irreducible k-points) on 32 vCPUs.", "Together these used 5.1 vCPU-hours."]}}